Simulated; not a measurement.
{"film": "amorphous In–Ga–Zn oxide (In:Ga:Zn = 1:3:6)", "defect": "one or two trapped holes", "series": "Trapped holes in amorphous In–Ga–Zn oxide (In:Ga:Zn = 1:3:6), from site to site", "method": "Plane-wave PAW DFT in our DFT code, at the one k-point (¼, ¼, ¼) and at the film's own fixed lattice. r²SCAN found the structures, with the middle of a smooth cutoff at 330 eV in the searches and then at 540 eV. HSE06, DD-PBE0 and HISS are single points at those structures, at 510 eV. DD-PBE0 has 1/ε∞ = 0.288 of exact exchange, by the film's calculated ε∞, and HISS is a double range-separated hybrid. An even number of electrons was relaxed without spin, and then tested for a lower magnetic state in r²SCAN, but not in the hybrids. \"HSE06, relaxed\" is no single point, but has each structure converged again in HSE06. At each charge DFT relaxed starting structures about the site. Where a first round of those gave a form of the wanted sort, with an even number of electrons, a learned potential proposed more. The lowest form of that sort was taken, which needn't be the lowest in the cell. Where hops were searched, it then settled, step by step, into any lower minimum that it reaches with its charge kept, either over less than 0.2 eV or, if that minimum is no hop away, by a way no higher than its lowest hop. The film wasn't annealed about it. No atom comes or goes, and charge 0 is the perfect film. At +2 two O are bonded, as a peroxide. The first starts lay within about 3.5 Å of the chosen O, and were followed wherever they relaxed to. At +1 one hole is trapped, within 4.2 Å of the chosen O, and may lie on other atoms. A single hole counts as trapped if two atoms have at least 0.45 of its spin in r²SCAN, by Hirshfeld's moments. r²SCAN tends to spread a hole, and to distort the film too little about it. It may find none where a hybrid would, and the hybrids' single points may bind one too weakly. That, or a missed form, would make the correlation energy U too low. So a hole was also relaxed in HSE06 directly, with the metals pushed back from one O near the defect, and the spin set there. It began from r²SCAN's lowest minimum, or from the form with no hole, and r²SCAN's starts may include its result. In \"HSE06, relaxed\", levels and comparisons between sites take the lower of the two forms, unless that hole went over 4.2 Å away. Where it's over 0.1 eV the lower, those comparisons leave out the other methods' values that involve this charge, as a film's means always do. They leave out those values in every method where HSE06's hole didn't stay at the defect, and r²SCAN's lies over 0.2 eV above one that spread or went elsewhere. A formation energy has the Fermi level at the same method's conduction edge and has Kumagai and Oba's correction for a charge's images. A level (q/q′) is the Fermi level at which those charges' lowest forms tie. Unless they say otherwise, levels are counted from the same method's conduction edge in the perfect cell, with its atoms at rest, so a positive one is in the band. The valence edge is that cell's highest filled level, and a level under it means that the holes would rather be in the band. Two charges' forms may lie at different places, and what is calculated from both then includes the energy of that move. The edges are from a 2×2×2 mesh through Γ. Electrons that spread over more than a quarter of the atoms are the band's, and give no value. Atoms' charges and spins, lengths and harmonic wavenumbers are r²SCAN's, the last with all but the defect's own atoms held. A free energy adds the ideal gases, those atoms' modes and an O₂'s spin states, less the chosen O's three modes for each O of the film that those atoms include or replace, and no other change in the film's vibrations or edges. To see whether the glass itself had relaxed, each of r²SCAN's forms was undone and relaxed, which can miss a gain. A form one hop away wasn't, and may include one. It's the end of a hop that was recorded, and others may end lower. In, Ga and Zn count as bonded to O, F or N within 2.65, 2.35 and 2.5 Å, and to Cl within 0.35 more. Two anions are bonded within 2.1 Å, or 2.3 with Cl. A metal's count of O leaves out an added O₂. Its bond to O is broken or made if it passes that length by 0.15 Å on both sides. Coordinates are in Å from the middle of the defect's anions, or from the O that has most of a lone hole, as are a form's distances to the chosen site and to other forms. The film's change leaves out any atom that is added or taken out, with its bonds.", "film's_making": "The film is modelled by 8 cubic, periodic and stoichiometric cells of 154 atoms, with no surface and no hydrogen of their own. A learned potential cooled each from a melt, at 10 K/ps from 1,900 to 700 K, at no pressure. r²SCAN relaxed the cells to zero pressure, though a cube keeps a shear stress of about 1 GPa, and aged them: it put a vacancy (neutral, and +2) or a proton at each O, or a hydride beside each metal atom, relaxed, undid that and relaxed again, and kept any form that was over 0.04 eV lower with no O–O or metal–metal bond. A wider search can still find lower ones. A sputtered or ALD film isn't made so, and its structure may differ.", "known_errors": "At 30 sites of ten such defects in three compositions, r²SCAN's search was repeated with up to twice the starts and other random shakes. Of their 55 forms, 51 kept their energy within 0.05 eV. The other four differed by 0.3 to 0.5 eV (20 to 35% of r²SCAN's mean gap), two each way, so a search can miss a lower form. In cells four times as large, relaxed again in r²SCAN at the lower cutoff and with no new search, 55 formation energies moved by 0.13 eV, and 39 levels by 0.12 (root mean squares; both about 9% of that gap). Those of charged added O, of two holes and of two trapped electrons moved by up to 0.5. One lone hole spread further there. At the same structures, 16 r²SCAN levels differed in VASP by 0.04 eV, and 47 formation energies by 0.08 (root mean squares; 3 and 6% of that gap). From each method's conduction edge, 27 two-electron levels of added O, and of N, F or Cl in an O's place, lay on average 0.60 eV higher in r²SCAN than in the RPA with G₀W₀'s edge, and 0.42 higher in HSE06 (20 and 14% of G₀W₀'s gap). DD-PBE0's and HISS's differed from the RPA's by 2 and 4% of it (root mean squares).", "lab_check": "No energy or level of this defect in an amorphous film was compared with a measurement, so those and their trends with composition are unchecked. We found no sound measured energy of a peroxide of In, Ga or Zn. In crystals, the enthalpies of making Li₂O₂, SrO₂ and BaO₂ from their metals' oxides and O₂ were compared with measured ones, at 298 K and with r²SCAN's harmonic modes. HSE06's were too high by 0.29 eV for each added O (a root mean square; 49% of their size), which misses our bar of 0.2 eV, DD-PBE0's by 49%, HISS's by 41% and r²SCAN's by 27%. HSE06's changes between metals were off by 17% of the measured changes, within our bar of 50%. In crystalline β-Ga₂O₃ a spin resonance is put down to a hole that traps itself on one O, though that is disputed. r²SCAN's search found none there, which is a miss. HSE06's direct relaxation was added after that, and so doesn't count, but traps one, with its level 0.14 eV (3% of the gap) over the valence edge. HSE06's gap of amorphous InGaZnO₄ is 21% under measured ones, and DD-PBE0's and HISS's are 8 to 9% over.", "cell": {"atoms": "In7 Ga21 Zn42 O84", "side_Å": 12.43, "film's_density_g/cm³": 5.44}, "site": "cell 6, site 110, an O that was chosen for having the largest share of its cell's highest filled level in r²SCAN", "that_O_in_the_perfect_film": {"its_metals_(and_how_many_O_each_has)": "Zn at 1.95 Å (4 O), Zn at 1.96 Å (4 O), Zn at 2.04 Å (4 O), Zn at 2.06 Å (5 O)", "Bader_charge_e": -1.28, "electron's_potential_energy_over_the_mean_at_O_eV": 0.39, "atoms_within_3.5_Å_of_it_xyz": "O 0.00 0.00 0.00; Zn 1.04 -0.22 -1.63; Zn 1.11 0.27 1.59; Zn -1.94 -0.62 0.19; Zn -0.23 2.05 -0.13; O -0.31 1.77 1.94; O 1.48 -2.20 -1.24; O 0.37 2.37 -1.98; Zn -0.15 -3.08 -0.37; O 2.59 -1.15 1.42; O -2.61 -0.80 -1.62; O -2.17 2.34 -0.09; O -1.84 -2.61 0.57; O -0.02 -0.62 -3.20"}, "cell's_gap_eV": {"r²SCAN": 1.45, "HSE06": 2.62, "DD-PBE0": 3.69, "HISS": 3.51, "HSE06, relaxed": 2.67}, "calculated_static_permittivity_in_the_correction": 11.7, "charges": [{"charge": "+2", "starting_structures": "45, of which 5 shared their charge with a band, or had no bond to hold it", "it_is": "a peroxide ion", "bonds": ["O–O at 1.514 Å"], "its_anions": [{"atom": "O", "its_metals_(and_how_many_O_each_has)": "Zn at 1.92 Å (4 O), Zn at 2.04 Å (5 O)", "Bader_charge_e": -0.72}, {"atom": "O", "its_metals_(and_how_many_O_each_has)": "Zn at 2.04 Å (4 O), Zn at 2.06 Å (4 O), Zn at 2.37 Å (5 O)", "Bader_charge_e": -0.7}], "from_the_chosen_site_Å": 0.71, "film's_change": {"furthest_move": "O by 1.26 Å", "move_over_0.5_Å": "3 O and 2 Zn", "bonds_broken": "2 In–O and 2 Zn–O", "bonds_made": "1 Zn–O"}, "atoms_within_3.5_Å_xyz": "O 0.14 0.45 0.59; O -0.14 -0.45 -0.59; Zn -0.09 1.91 -0.80; Zn 1.47 -0.47 1.63; Zn -2.06 -1.11 -0.38; Zn 1.16 -0.58 -2.18; O -1.98 2.07 -0.57; O -2.99 -0.31 1.19; O 0.51 1.96 -2.61; In -2.37 1.82 1.46; O 2.82 -1.62 0.87; O 1.54 -2.55 -1.76; O 1.65 3.03 -0.41", "its_own_atoms'_wavenumbers_cm⁻¹": [814, 492, 407, 252, 209, 170], "formation_energy_eV": {"r²SCAN": 3.89, "HSE06": 4.35, "DD-PBE0": 5.28, "HISS": 5.32, "HSE06, relaxed": 4.36}, "of_which_the_images'_correction_in_r²SCAN_eV": 0.48}, {"charge": "+1", "starting_structures": "12, of which 12 spread the hole over many atoms", "no_form_in_r²SCAN": "r²SCAN found none here.", "the_hole_as_it_relaxed_in_HSE06_directly,_with_that_method's_lengths_and_spins": {"atoms_with_at_least_0.1_of_the_hole's_spin": [{"atom": "O", "its_metals_(and_how_many_O_each_has)": "Zn at 2.03 Å (4 O), Zn at 2.07 Å (4 O), Zn at 2.16 Å (4 O), Zn at 2.25 Å (5 O)", "spin": 0.6}, {"atom": "O", "its_metals_(and_how_many_O_each_has)": "Zn at 2.03 Å (5 O), Zn at 2.04 Å (4 O), In at 2.19 Å (6 O), In at 2.22 Å (6 O)", "spin": 0.22, "from_the_first_Å": 2.43}], "from_the_chosen_site_Å": 0.09, "from_the_other_charges'_forms_Å": {"+2": 0.7}, "film's_change": {"furthest_move": "O by 0.17 Å"}, "formation_energy_eV": {"HSE06, relaxed": 2.46}}}], "levels_from_the_conduction_edge_eV": {"(+2/0)": {"r²SCAN": -1.95, "HSE06": -2.17, "DD-PBE0": -2.64, "HISS": -2.66, "HSE06, relaxed": -2.18}, "(+2/+1)": {"HSE06, relaxed": -1.9}, "(+1/0)": {"HSE06, relaxed": -2.46}}, "those_levels_over_the_valence_edge_eV": {"(+2/0)": {"r²SCAN": -0.49, "HSE06": 0.45, "DD-PBE0": 1.05, "HISS": 0.86, "HSE06, relaxed": 0.49}, "(+2/+1)": {"HSE06, relaxed": 0.77}, "(+1/0)": {"HSE06, relaxed": 0.21}}, "correlation_energy_U,_the_second_electron's_level_less_the_first's_eV": {"HSE06, relaxed": -0.56}, "notes": ["In r²SCAN the level (+2/0) is under the valence edge, so that charge's holes would rather be in the band."], "note_on_the_runs": "A run of rough relaxations has up to four, with the time of all and the steps of the longest.", "run_times": ["rough r²SCAN relaxations of a search, in our DFT code, 31 runs (154 atoms): 116 to 922 s each on 4 vCPUs (AMD EPYC, Intel Xeon).", "relaxations with a learned potential, and not DFT (154 atoms): 4 s on one shared H100.", "r²SCAN relaxation and single point, in our DFT code, 2 runs (154 atoms): 198 to 330 s each on 8 vCPUs (AMD EPYC, AMD EPYC 9755).", "single points in HSE06, DD-PBE0, HISS, with the search for lower states, in our DFT code (154 atoms): 38 s on one H100.", "HSE06 relaxation and single point, in our DFT code, 2 runs (154 atoms): 22 to 50 s each on one H100.", "r²SCAN force constants by finite differences, in our DFT code, 2 runs (154 atoms): 255 to 600 s each on 8 vCPUs (AMD EPYC 9755).", "rough r²SCAN relaxations of a search, in our DFT code (154 atoms): 48 s on 8 vCPUs (AMD EPYC).", "single points in HSE06, DD-PBE0, HISS, with the search for lower states, in our DFT code (154 atoms): 46 s on one H200.", "HSE06 relaxation and single point, in our DFT code (154 atoms): 23 s on one H200.", "single points in r²SCAN, HSE06, DD-PBE0, HISS, with the search for lower states, in our DFT code (154 atoms): 112 s on one H200.", "single points in HSE06, with the search for lower states, in our DFT code (154 atoms): 38 s on one H200."]}